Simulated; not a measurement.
{"formula": "NiTh6Cl15", "space_group": "Im-3m", "property": "orbital make-up of the electronic states", "method": {"name": "r²SCAN+rVV10, with Löwdin's projections of the states", "program": "our DFT code", "known_error": "In our tests on 61 crystals, our DFT code and VASP agreed within 0.05 eV on a centre and 1 point on a share nine times in ten, but another choice of orbitals often changes a share by 10 to 60% of itself, and typically moves a centre by 0.1 eV, or by 0.3 for an early metal's d and 0.7 for a metal's p."}, "notes": ["Our DFT code projects the states on free atoms' orbitals, made orthogonal by Löwdin's method, and our own script averages over energy, so counts and shares are approximate.", "A shell's centre is the mean energy of the middle 80% of its filled states, over all its element's atoms, and its marks are the means around their 10% and 90% points. Its count includes its share of the bonds, so a formally empty shell has one too.", "Energies are from the Fermi level, and states are counted down to −12 eV, or −17 for Th 6d and Cl 3p. A shell may have gaps between its marks, so its centre is a mean and needn't be a level. Weight in a distant band can pull a mark far out, and the centre too.", "Densities of states are of both spins, and are converged to about 5%, except beside narrow peaks and in dips. Those at the Fermi level are averaged over about 0.1 eV, so beside a steep edge they take in its tail.", "The rest of the states lies in shells that aren't named, such as most elements' outer s, or in no orbital, as between the atoms. Most metals' empty p shells aren't projected on, so their neighbours' counts and shares take in part of that weight.", "The d shell of Th is wide enough to take in part of the neighbours' states, so its weight in the filled states and at the Fermi level can be too high.", "The f shell of Th is empty in the free atom, so its count is mixed in from other states, and its weight in the filled states and at the Fermi level depends much on the projection.", "These states are calculated without spin–orbit coupling, which would split Th 5f and Th 6d.", "The remaining notes are on the crystal's structure and ground state.", "Without a U, r²SCAN+rVV10 can turn an insulating oxide or halide with moments into a metal.", "r²SCAN+rVV10 can give a metal moments that are too large, or that the real one lacks, and can choose the wrong order."], "caution": "The crystal's structure or ground state is in some doubt; see the notes after the results.", "values": {"filled_shells": {"Ni 3d": {"electrons_per_atom": 8.5, "centre_eV": -3.37, "lower_mark_eV": -3.8, "upper_mark_eV": -3.1}, "Th 6d": {"electrons_per_atom": 2.1, "centre_eV": -4.05, "lower_mark_eV": -6.6, "upper_mark_eV": -0.7}, "Th 5f": {"electrons_per_atom": 0.5, "centre_eV": -3.97, "lower_mark_eV": -6.1, "upper_mark_eV": -0.8}, "Cl 3p": {"electrons_per_atom": 5.3, "centre_eV": -5.69, "lower_mark_eV": -6.6, "upper_mark_eV": -4.9}}, "states_at_the_fermi_level_per_eV_per_atom": 0.2, "mean_states_per_eV_per_atom_in_ranges_from_the_fermi_level": {"−1.5 to 0 eV": 0.21, "−0.3 to 0 eV": 0.15, "0 to 0.3 eV": 0.38, "0 to 1.5 eV": 1.87}, "shares_at_the_fermi_level_percent": {"Th 6d": 64, "Ni 3d": 15, "Th 5f": 12, "Cl 3p": 6, "the rest": 3}, "states_at_the_fermi_level_per_eV_per_atom_of_its_element": {"Ni 3d": 0.67, "Th 6d": 0.48, "Th 5f": 0.086, "Cl 3p": 0.018}}, "structure": {"cell": {"a": 11.121}, "sites": [["Ni", "2a", 0, 0, 0], ["Th", "12e", 0.2475, 0, 0], ["Cl", "6b", 0, 0.5, 0.5], ["Cl", "24h", 0, 0.251, 0.251]], "relaxed_in": "r²SCAN+rVV10", "starting_structure": "a calculated one from the Alexandria database"}, "ground_state": {"method": "r²SCAN+rVV10", "program": "our DFT code", "energy_above_hull_meV_per_atom": 44, "magnetic_order": "ferromagnetic", "kind_of_order_is_decided_in_this_method": false}, "notes_on_the_results": {"notes": ["Within 1.5 eV of the Fermi level the density of states, per eV and atom and averaged over about 0.1 eV, is highest (4.65) at +1.10 eV. Unaveraged, it is under 0.002, as in a gap or a very light band, from about −2.77 to −1.27 eV.", "The remaining notes are on the crystal's structure and ground state.", "The magnetic order is undecided, since the lowest states are too close to rank with confidence.", "A distortion to a lower symmetry strains the crystal by up to 0.5% and shifts atoms by up to 0.06 Å, which is averaged out in the structure that is given.", "The ground state's Fermi level lies about 0.3 eV above a gap of about 0.4 eV, with 1 electron between them for every 22 atoms."]}, "run_times": {"this_property": ["Our DFT code, r²SCAN+rVV10 single point with density of states (44 atoms, 48 k-points, 320-point k-mesh for the density of states, spin-polarised): 14 min on 16 vCPUs (Intel Xeon)."]}}